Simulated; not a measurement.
{"formula": "Ba2RhZrO6", "space_group": "Fm-3m", "property": "band gap", "method": {"name": "HSE06, without phonons or spin–orbit coupling", "program": "The DFT code, with its own PAW data", "known_error": "In our one test on a magnet of a 4d or 5d metal HSE06's gap was about 2 eV wider than the measured one, and in 44 magnetic insulators of 3d metals it missed by 0.7 eV on average."}, "notes": ["An atomic sphere holds only a third to three quarters of a 4d or 5d ion's spin.", "The remaining notes are on the crystal's structure and ground state.", "Without a U, r²SCAN can turn an insulating oxide or halide with moments into a metal.", "r²SCAN can give a metal moments that are too large, or that the real one lacks, and can choose the wrong order."], "caution": "Some of these results are doubtful; see the notes after them.", "structure": {"cell": {"a": 8.185}, "sites": [["Ba", "8c", 0.25, 0.25, 0.25], ["Rh", "4a", 0, 0, 0], ["Zr", "4b", 0.5, 0.5, 0.5], ["O", "24e", 0.2452, 0, 0]], "relaxed_in": "r²SCAN", "starting_structure": "a calculated one from the Alexandria database"}, "values": {"band_gap_eV": 0.54, "gap_type": null, "least_direct_gap_eV": null, "sizes_of_the_largest_moments_within_atomic_spheres_μB": {"Rh": 0.64}}, "ground_state": {"method": "r²SCAN", "program": "dft", "energy_above_hull_meV_per_atom": 16, "band_gap_eV": 0.0, "magnetic_order": "ferromagnetic"}, "notes_on_the_results": {"notes": ["By itself the majority spin has a gap of 3.29 eV, and the minority spin one of 0.54.", "The band edges were sought over the whole zone, but the least direct gap wasn't.", "HSE06's state is the lowest that the DFT code found in a search among other orbitals, spin states and valences, in the ground state's cell and magnetic order.", "It lies 29 meV per atom below the state that HSE06 reaches without a search, which has no gap.", "Its electrons have less symmetry than the structure, which wasn't relaxed in that state.", "A distortion would probably widen the gap.", "The search can miss a lower state, and doesn't try orders of the charges or orbitals that need a larger cell.", "The gap is from a k-mesh of 125 points, and changes by under 1% on one of 343.", "HSE06 can hold up moments and open a false gap in a compound of a 4d or 5d metal that is really a metal, as many ruthenates and molybdates are.", "The structure was relaxed as a metal's, since r²SCAN leaves it no gap.", "The remaining notes are on the crystal's structure and ground state.", "The Rh ions lie on a symmetry axis and, by a rough count from the net moment, may have their d level partly filled. Uniform strains that split it led to no clearly lower state, but no run started from a Jahn–Teller distortion that alternates from ion to ion. So r²SCAN could have missed a gap that needs such a distortion, or an order of the orbitals or charges.", "The ground state leaves out spin–orbit coupling, which is strong on Rh, and can change or remove the moments, and with them the order and any gap."]}, "run_times": {"this_property": ["HSE06 single point (10 atoms, 5×5×5 k-mesh, spin-polarised): 41 s on 16 vCPUs (Intel Xeon).", "HSE06 search for a lower state of the electrons (10 atoms, 5×5×5 k-mesh, spin-polarised): 27 min on 16 vCPUs (Intel Xeon).", "HSE06 single point with a search for the band edges (10 atoms, 5×5×5 k-mesh, spin-polarised): 44 s on 16 vCPUs (Intel Xeon).", "HSE06 single point with a search for the band edges, on a denser k-mesh (10 atoms, 7×7×7 k-mesh, spin-polarised): 1.8 min on 16 vCPUs (Intel Xeon).", "Together these used 8.0 vCPU-hours."]}}